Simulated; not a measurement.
{"formula": "Li(NH3)B3H8", "space_group": "Cc", "property": "Bader charges", "method": {"name": "r²SCAN+rVV10, with Bader's analysis of the density", "program": "our DFT code", "known_error": "In our tests on over 100 crystals, our DFT code's and VASP's mean charges of an element differed by 0.01 e in the median, and by about 0.3 e at most, in perchlorates, where our DFT code's match a calculation with all the electrons."}, "notes": ["Sites are numbered by element in the order of the structure's list, and are given only where an element's atoms differ by 0.05 e or more.", "A Bader charge is not an oxidation state: in a salt it's usually smaller, and in an alloy it also counts how the atoms share the space.", "Our own script averages the atoms' charges, and gives any maximum of the density on a bond between two like atoms of a non-metal or metalloid to those atoms.", "The remaining notes are on the crystal's structure and ground state.", "The gap in r²SCAN+rVV10 is typically 20 to 30% too narrow, by our tests."], "values": {"mean_charges_e": {"Li": 0.89, "B": 1.4, "N": -1.2, "H": -0.35}, "charges_of_unlike_sites_e": {"B1": 1.69, "B2": 1.25, "B3": 1.26, "H1": -0.63, "H2": -0.62, "H3": 0.39, "H4": -0.65, "H5": -0.65, "H6": -0.62, "H7": -0.65, "H8": -0.64, "H9": 0.4, "H10": -0.63, "H11": 0.4}, "mean_basin_volumes_Å3": {"Li": 3.3, "B": 4.8, "N": 18.6, "H": 8.8}}, "structure": {"cell": {"a": 8.288, "b": 8.709, "c": 7.927, "beta": 109.76}, "sites": [["Li", "4a", 0, 0.1104, 0], ["B", "4a", 0.0521, 0.2383, 0.6235], ["B", "4a", 0.1317, 0.0704, 0.7589], ["B", "4a", 0.4072, 0.4011, 0.1602], ["N", "4a", 0.477, 0.1698, 0.5581], ["H", "4a", 0.065, 0.2408, 0.4767], ["H", "4a", 0.067, 0.3591, 0.6999], ["H", "4a", -0.0022, 0.3496, 0.1901], ["H", "4a", 0.1864, 0.0414, 0.2055], ["H", "4a", 0.1858, 0.0771, 0.9204], ["H", "4a", 0.2177, 0.1772, 0.7226], ["H", "4a", 0.332, 0.5063, 0.5473], ["H", "4a", 0.3339, 0.382, 0.2667], ["H", "4a", 0.3604, 0.1234, 0.4909], ["H", "4a", 0.3703, 0.2771, 0.0727], ["H", "4a", 0.5637, 0.1026, 0.528]], "relaxed_in": "r²SCAN+rVV10", "starting_structure": "a measured one from the Crystallography Open Database"}, "ground_state": {"method": "r²SCAN+rVV10", "program": "our DFT code", "energy_above_hull_meV_per_atom": 78, "magnetic_order": "none"}, "notes_on_the_results": {"notes": ["The remaining notes are on the crystal's structure and ground state.", "Its volume ends 11% smaller than in the measured structure from which it began. The calculation leaves out thermal and zero-point expansion."]}, "run_times": {"this_property": ["Our DFT code, r²SCAN+rVV10 single point with Bader charges (32 atoms, 144 k-points): 18 s on 16 vCPUs (AMD EPYC)."]}}